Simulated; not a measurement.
{"formula": "Ti5ZnAl3", "space_group": "P6_3/mcm", "property": "magnetic moments under pressure", "method": {"name": "r²SCAN, from cells of slightly less and more volume with the shape and atoms relaxed, at 0 K", "program": "dft", "known_error": "In our tests of r²SCAN on three strongly magnetic metals, the net moment's fall with pressure was within 12% of the measured one in two of them, but three times too small in YFe₂, and in 29 crystals whose d ln m/d ln V was 1 or more, another meta-GGA found no magnetic order in half, and typically differed by a factor of two in the rest."}, "caution": "The crystal's structure or ground state is in some doubt; see the notes after the results.", "structure": {"cell": {"a": 7.869, "c": 5.423}, "sites": [["Ti", "4d", "1/3", "2/3", 0], ["Ti", "6g", 0.3003, 0, 0.25], ["Zn", "2b", 0, 0, 0], ["Al", "6g", 0.6356, 0, 0.25]], "relaxed_in": "r²SCAN", "starting_structure": "a calculated one from the Alexandria database"}, "values": {"log_moment_slope_with_log_volume": 3.25, "hydrostatic_bulk_modulus_GPa": 117}, "ground_state": {"method": "r²SCAN", "program": "dft", "energy_above_hull_meV_per_atom": 29, "magnetic_order": "antiferromagnetic"}, "notes_on_the_results": {"notes": ["With 2% less and more volume (steps of 0.02 in ln V), and the shape and atoms relaxed, in the same magnetic order, the pressure changes by +2.43 and −2.24 GPa, which is a bulk modulus of 117 GPa. Each 1% of volume changes a by 0.32% and c by 0.36%.", "The integral of the spin density's size, which is 0.15 μB per atom, changes by −6.23% when squeezed and by +6.78% when stretched, so d ln m/d ln V is 3.25.", "The remaining notes are on the crystal's structure and ground state.", "DFT often gives a metal weak moments that the real one lacks, so this one's may not be real."]}, "run_times": {"this_property": ["r²SCAN relaxation in a fixed cell, 5 runs (18 atoms, 441 k-points, spin-polarised): from 24 s (2 steps) to 1.8 min (4 steps) on 16 vCPUs, summing to 5.0 min."]}}